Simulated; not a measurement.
{"formula": "SrHfN2", "space_group": "R-3m", "property": "point defect", "of": {"defect": "interstitial H"}, "method": {"name": "HSE06 supercell at one k-point, with the atoms held where r²SCAN left them after a search in PBEsol, and corrected for its size", "program": "VASP 6.6.1, with our DFT code for the band gap and the permittivities, and pydefect 0.10.1 for the correction", "known_error": "Hydrogen's levels were 0.09 eV from measured ones on average in eight semiconductors."}, "notes": ["Charges from +1 to −1 were calculated, in a supercell of 64 atoms whose images lie 9.7 Å apart. There, at one mean-value k-point, away from Γ, VASP relaxed ten defect structures with PBEsol, and then, with r²SCAN, the best at each charge that the defect held. A relaxation stops, often at its first step in the second functional, once it is predicted to gain under 4 meV more in the first or 8 meV in the second, and that gain is counted. One that runs out of steps may have up to 50 meV left. The size correction (after Kumagai and Oba) uses a static permittivity of 39 to 143 by axis.", "Only its likeliest places were calculated, so a lower one may have been missed. Only the nearest neighbours are listed, so longer bonds may be left out.", "A shallow level's depth isn't the hybrid's own, since the model takes its mass and permittivity from the study in r²SCAN.", "The remaining notes are on the crystal's structure and ground state.", "A real form can lie above another if it is made at high pressure or temperature. DFT can also misrank two forms, as r²SCAN puts rutile above anatase, and hcp Co above bcc."], "caution": "Some of these results are doubtful; see the notes after them.", "values": {"host_band_gap_eV": 1.19, "stable_charges": [1, 0], "transition_levels": [{"charges": "+1/0", "above_valence_band_eV": 1.19, "below_conduction_band_eV": 0.0, "kind": "shallow donor"}]}, "structure": {"cell": {"a": 3.341, "c": 17.712}, "sites": [["Sr", "3a", 0, 0, 0], ["Hf", "3b", 0, 0, 0.5], ["N", "6c", 0, 0, 0.2328]], "relaxed_in": "r²SCAN", "starting_structure": "a calculated one from the Materials Project"}, "ground_state": {"method": "r²SCAN", "program": "our DFT code", "energy_above_hull_meV_per_atom": 17, "magnetic_order": "none"}, "notes_on_the_results": {"notes": ["VASP then ran HSE06 on two of the defect's structures and on the perfect cell, with the atoms held. Those are the states that were stable in r²SCAN or might become so, and the hybrid hasn't tested any other charge. The valence-band top is the perfect cell's highest level, moved by r²SCAN's step from its k-point to the true top, and the gap of 1.2 eV is HSE06's by our DFT code. These values leave out spin–orbit coupling, which narrows the ground state's gap by 0.04 eV.", "As the Fermi level rises through the gap, the defect's charge goes from +1 to 0. (+1/0) is shallow: no deeper state of its electron was found, and a hydrogen-like model with a calculated band mass of 0.29 free-electron masses binds it by under 0.01 eV. No negative state was found to be stable in the gap.", "Counting from the valence-band top, the study from r²SCAN's energies, in the same gap, has (+1/0) shallow, under 0.01 eV from the conduction-band bottom by a hydrogen-like model.", "At a charge of +1, it has 1 N at 1.02 Å.", "In HSE06 some of the charge is in a band at a charge of 0, so that state is left out.", "These further numbers aren't settled. A state at a charge of 0 isn't counted, since some of the charge is in a band. If it is counted, then by HSE06's own states, at +1 and 0, (+1/0) lies 0.60 eV inside the conduction band. The energy of so spread an electron depends on the cell. At its one k-point, the perfect crystal's lowest empty level lies 0.82 eV above the conduction-band bottom, and the electron gains up to 0.14 eV by exchange with itself.", "The remaining notes are on the crystal's structure and ground state.", "The crystal lies 17 meV per atom above another structure of this formula, one from the Materials Project in space group P4/nmm.", "At its size, the gap in r²SCAN is typically 20 to 40% too narrow, by our tests, and can be under half the real one."]}, "run_times": {"this_property": ["Our DFT code, r²SCAN single point (4 atoms, 196 k-points): 7 s on 4 vCPUs (Intel Xeon).", "Our DFT code, HSE06 single point (4 atoms, 256 k-points): 21 s on 16 vCPUs (AMD EPYC).", "Our DFT code, r²SCAN single point with band energies (4 atoms, 432 k-points, bands at 4 k-points): 10 s on 4 vCPUs (Intel Xeon).", "Our DFT code, r²SCAN DFPT Γ-point phonons, permittivity and Born charges with their ground state (4 atoms, 400 k-points, 1,350-point k-mesh for the density and further k-points of its own for the field's response): 3.5 min on 4 vCPUs (AMD EPYC).", "pydefect, finite-size charge corrections, 11 runs: 2 to 3 s each on 4 vCPUs, summing to 25 s.", "Its runs, timed or not, include those on the perfect crystal, and the semilocal search for the defect's structures."]}}